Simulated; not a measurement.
{"formula": "Li2Se", "space_group": "Fm-3m", "property": "Raman spectrum", "method": {"name": "harmonic modes at Γ, from force constants, Born charges and Raman tensors by perturbation theory in r²SCAN, with Placzek's formula for a powder's areas at 532 nm and 300 K, off resonance", "program": "Our DFT code, with our own scripts for the modes, their symmetries and their areas", "known_error": "In our tests on 40 insulators, half of 110 measured Raman lines were met within 1.4%, and nine in ten within 7%; the line of largest area was the one that is measured strongest in 8 of 10 crystals (whose spectra we took from memory), and no efficiency was set against a measured one."}, "notes": ["The remaining notes are on the crystal's structure and ground state.", "The gap in r²SCAN is typically 20 to 30% too narrow, by our tests."], "caution": "The crystal's structure or ground state is in some doubt; see the notes after the results.", "structure": {"cell": {"a": 5.985}, "sites": [["Li", "8c", 0.25, 0.25, 0.25], ["Se", "4a", 0, 0, 0]], "relaxed_in": "r²SCAN", "starting_structure": "a measured one from the Crystallography Open Database"}, "values": {"lines_allowed_by_symmetry": 1, "strongest_line_cm-1": 350, "strongest_line_percent_of_area": 100, "strongest_line_efficiency_1e-9_per_cm_per_sr": 55, "total_efficiency_1e-9_per_cm_per_sr": 55, "lines": [{"frequency_cm-1": 350, "symmetry": "T2g", "area_percent_of_strongest": 100, "kinetic_energy_and_motion": "Li 100%"}], "optical_modes_by_where_symmetry_allows_them": {"Raman": "T2g", "infrared": "T1u"}, "mean_electronic_permittivity": 4.01}, "ground_state": {"method": "r²SCAN", "program": "our DFT code", "energy_above_hull_meV_per_atom": 0, "magnetic_order": "none"}, "repeats": [{"of": "the Raman spectrum", "report": ["The force constants were calculated again, by displacements in VASP with r²SCAN, on the first calculation's structure, with no atom relaxed again. The highest mode lies at 351 cm⁻¹. The line at 350 cm⁻¹ moves to 351. Both programs then gave strengths in PBEsol, VASP from the permittivity with the atoms moved along a mode, and VASP's is 1.01 times our DFT code's for the line at 351 cm⁻¹. With the new frequencies, the strongest line is then at 351 cm⁻¹, and has an efficiency of 54.9 × 10⁻⁹ per cm and steradian. A repeated strength is our DFT code's in r²SCAN, scaled by the two programs' ratio in PBEsol, so an error that our DFT code makes only in r²SCAN would go unseen."], "run_times": {"this_calculation": ["Our DFT code, PBEsol DFPT Raman tensors and χ⁽²⁾ with their ground state (3 atoms, 4×4×4 k-mesh, 6×6×6 k-mesh for the density and further k-points of its own for the field's response): 6 s on 16 vCPUs (AMD EPYC)."]}}], "notes_on_the_results": {"notes": ["A separate calculation of its harmonic spectrum, by frozen waves, found no imaginary mode at its own wavevectors.", "The remaining notes are on the crystal's structure and ground state.", "Learned potentials relaxed some other structures of this formula and put them higher, and DFT didn't calculate them, so one may still be lower."]}, "run_times": {"this_property": ["Our DFT code, r²SCAN DFPT Γ-point phonons, permittivity and Born charges with their ground state (3 atoms, 6×6×6 k-mesh, further k-points of its own for the field's response): 11 s on 4 vCPUs (AMD EPYC).", "Our DFT code, r²SCAN DFPT Raman tensors and χ⁽²⁾ with their ground state (3 atoms, 4×4×4 k-mesh, 6×6×6 k-mesh for the density and further k-points of its own for the field's response): 8 s on 16 vCPUs (AMD EPYC).", "Together these used 2.9 vCPU-minutes."]}}